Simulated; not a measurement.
{"property": "the formation energy and dipole of a step, from a vicinal face", "crystal": "bcc W", "terrace": "(211)", "step": "the step along [01-1] (that of faces tilted towards (111))", "vicinal_face": "(855)", "PBEsol_sizes_ang": {"terraces' width": 11.85, "step's period": 4.46, "step's height": 1.29}, "series": ["The step along [01-1] (that of faces tilted towards (111)) on W(211), by the terraces' width", "The step along [01-1] (that of faces tilted towards (111)) between (211) terraces, on the (855) faces of bcc crystals, by the crystal"], "method": "Plane-wave PAW DFT in VASP 6.6.1, in r²SCAN+rVV10, PBEsol, RPBE and LDA, with the dataset W_sv (made for PBE), a cutoff of 400 eV and 0.3 eV of first-order Methfessel–Paxton smearing, from which the energies are extrapolated to none. In rVV10, b is 11.95. PBEsol relaxed the atoms, keeping their symmetry, until no force passed 0.004 eV/Å, with rough real-space projectors and 16 k-points in the whole zone. Each method's energy is a single point on that structure, stretched to the method's own bulk lattice, on 75 k-points in PBEsol and as dense a mesh in the others. Each slab's energy includes a small correction for the truncation of its Ewald sum. The runs have no spin. There is no spin–orbit, zero-point or thermal term. No reconstruction was tried, though some real faces and edges have one.", "definitions": "A vicinal face is a regular staircase of terraces and steps, each one layer high. The step's energy is the face's energy less that of its terraces, for each period or length of step, so it includes the steps' interaction at this spacing. The terraces' part is read from a straight line through the energies of relaxed flat slabs of 6 to 20 layers, whose single points have 910 k-points, at as many W atoms for the area projected on the terrace. That fit, and the mean that gives the terrace's work function, weight the thicker slabs more. No rotation maps this terrace onto itself, so of two steps that descend opposite ways along its mirror line, only the sum of the energies is free of convention. Each one's own depends on our counting the terraces' area by perpendicular projection. The dipole is the fall in the work function from the flat terrace's, times the face's area for each period of step and the vacuum's permittivity, and is positive with its positive end outward. Each slab was cut from the bulk crystal with a centre of inversion, so that its two faces are alike, and no atom is held. Lengths are in Å, and atoms are listed from the outermost in. Neighbours are those within 3.28 Å as cut. An atom's move and the mean change in its distances to them are from the slab as cut. Its d centre is the mean energy of its filled d states, relative to the Fermi level.", "known_errors": "This method missed our check against 13 measured step energies, some of which are free energies at high temperature. r²SCAN+rVV10's median error was 17% (PBEsol 11%, LDA 14%, RPBE 41%), within our mark of 20%, but only 61% of clearly different pairs came in the right order, where we asked for 80%. Its eight values on Cu, Ag, Pt and Pb were all within 20%, and two on TiN(100) within 31%. On Nb(110) it was five times the measured value, whose surface probably held oxygen. Its dipoles were 28% under the measured one on Cu(111), and 76% under on Pt(111). In PBEsol tests, steps' energies on Cu(111), Cu(100), Ru(0001), Mo(110) and Ir(111) stayed within ±1.5% in slabs 16 to 24 Å thick. Al's were up to 17% higher at 18 Å than at 24 Å with a denser k-mesh and wider smearing, and their dipoles were up to 3.5 times as large, or of the other sign. From 24 to 36 Å, four of Al's then stayed within ±3%, though their dipoles still moved by 10 to 28%. One on Ir(110) varied by ±9% from 18 to 30 Å, one on Pb(100) by ±10% from 18 to 24 Å, and one on Pb(111) by ±13% from 18 to 36 Å. On wide terraces of Cu and Ag, a k-mesh 1.7 times as dense each way moved them by 1 to 3%. Relaxing in each method moved those on Cu, Ru, Mo and TiN(100) by at most 0.5%. None of 13 steps found a lower structure when shaken in a cell twice as long.", "step_energy_meV_per_period": {"r²SCAN+rVV10": 478, "PBEsol": 444, "RPBE": 405, "LDA": 448}, "step_energy_meV_per_ang": {"r²SCAN+rVV10": 106.7, "PBEsol": 99.6, "RPBE": 89.6, "LDA": 100.8}, "agreement": "The methods agree on its sign, and their range is 16% of their mean.", "changes_in_PBEsol's_energy_per_period_in_numerical_checks": {"a slab about 13 Å thick in place of 18": "+90 meV (20%)", "a k-mesh about 1.25 times as coarse each way": "+1 meV (0%)", "the two flat slabs of the nearest thicknesses in place of the line through all": "-11 meV (3%)"}, "trial_with_spin": "In r²SCAN+rVV10, on the relaxation's k-mesh and begun with 1 μB on each transition-metal atom, the thinner slab kept up to 0.15 μB on an atom, and changed in energy by -16 meV for each period of step, with its terrace and all that lies beneath.", "vicinal_face's_surface_energy_J_per_m2": {"r²SCAN+rVV10": 4.212, "PBEsol": 3.921, "RPBE": 3.39, "LDA": 3.978}, "vicinal_face's_work_function_eV": {"r²SCAN+rVV10": 4.33, "PBEsol": 4.3, "RPBE": 4.08, "LDA": 4.49}, "step_dipole_debye_per_period": {"r²SCAN+rVV10": 0.169, "PBEsol": 0.164, "RPBE": 0.158, "LDA": 0.159}, "change_in_PBEsol's_dipole_on_the_thinner_slab": "-0.040 debye (25%)", "in_PBEsol": {"missing_neighbours_per_period_beyond_the_terraces'": 1.33, "estimate_from_the_terrace's_energy_and_square_roots_of_neighbour_counts_meV_per_period": 545, "fall_in_the_step's_energy_by_relaxation_meV_per_period": 154, "slab": {"face": "(855)", "atoms": {"W": 61}, "thickness_in_the_terrace's_layers": 14.1, "cell_ang": [[4.464, 0.0, 0.0], [2.232, 11.916, 0.0], [0.0, 0.0, 29.7]], "upper_face's_atoms_that_lack_neighbours": ["W at 4.46 9.94 23.45; 7 neighbours; moved by +0.00 -0.09 -0.27; bonds -4.4%; d centre -2.13 eV", "W at 4.46 7.26 23.23; 8 neighbours; moved by +0.00 -0.06 -0.19; bonds -3.1%; d centre -2.28 eV", "W at 4.46 4.57 22.96; 8 neighbours; moved by +0.00 -0.03 -0.17; bonds -2.8%; d centre -2.23 eV", "W at 4.46 1.85 22.68; 8 neighbours; moved by +0.00 -0.03 -0.15; bonds -2.9%; d centre -2.23 eV", "W at 2.23 11.04 22.47; 10 neighbours; moved by +0.00 -0.04 -0.06; bonds -1.5%; d centre -2.57 eV", "W at 2.23 8.34 22.24; 12 neighbours; moved by +0.00 -0.02 +0.00; bonds -1.2%; d centre -2.77 eV", "W at 2.23 5.64 21.97; 12 neighbours; moved by +0.00 -0.01 +0.02; bonds -0.9%; d centre -2.70 eV", "W at 2.23 2.93 21.67; 12 neighbours; moved by +0.00 +0.00 +0.02; bonds -1.0%; d centre -2.73 eV", "W at 2.23 0.25 21.47; 13 neighbours; moved by +0.00 +0.04 +0.12; bonds -0.5%; d centre -2.79 eV"]}}, "terrace's_surface_energy_J_per_m2": {"r²SCAN+rVV10": 4.093, "PBEsol": 3.81, "RPBE": 3.29, "LDA": 3.864}, "terrace's_work_function_eV": {"r²SCAN+rVV10": 4.45, "PBEsol": 4.42, "RPBE": 4.19, "LDA": 4.61}, "bulk_lattices_ang": {"r²SCAN+rVV10": {"a": 3.168}, "PBEsol": {"a": 3.156}, "RPBE": {"a": 3.198}, "LDA": {"a": 3.142}}, "doubts": ["Some of these results are doubtful; see the notes after them."], "notes_on_the_results": {"doubts": ["A numerical check moves PBEsol's 444 meV by 90 meV, so the values may be off by about as much.", "In r²SCAN+rVV10, spin lowers the thinner slab by 16 meV for each period of step, so that method's values, which are without spin, aren't of its lowest state. The other methods weren't tried with spin."]}, "run_times": ["r²SCAN+rVV10 fit of a bulk lattice, in VASP (1 atoms): 93 s on 16 vCPUs (AMD EPYC).", "PBEsol fit of a bulk lattice, in VASP (1 atoms): 35 s on 16 vCPUs (AMD EPYC).", "RPBE fit of a bulk lattice, in VASP (1 atoms): 32 s on 16 vCPUs (AMD EPYC).", "LDA fit of a bulk lattice, in VASP (1 atoms): 31 s on 16 vCPUs (AMD EPYC).", "PBEsol relaxation of a slab, in VASP, 2 runs (44 to 61 atoms): 550 to 2,330 s each on 32 vCPUs (AMD EPYC).", "r²SCAN+rVV10 single point of a slab, in VASP, 3 runs (44 to 61 atoms): 426 to 5,065 s each on 32 vCPUs (AMD EPYC).", "PBEsol relaxation of a slab, in VASP, 15 runs (6 to 20 atoms): 244 to 3,998 s each on 16 vCPUs (AMD EPYC, Intel Xeon).", "r²SCAN+rVV10 single point of a slab, in VASP, 15 runs (6 to 20 atoms): 599 to 5,582 s each on 16 vCPUs (AMD EPYC).", "PBEsol single point of a slab, in VASP, 3 runs (44 to 61 atoms): 1,367 to 3,796 s each on 32 vCPUs (AMD EPYC).", "PBEsol single point of a slab, in VASP, 15 runs (6 to 20 atoms): 238 to 2,689 s each on 16 vCPUs (AMD EPYC).", "RPBE single point of a slab, in VASP (61 atoms): 3,615 s on 32 vCPUs (AMD EPYC).", "RPBE single point of a slab, in VASP, 15 runs (6 to 20 atoms): 147 to 3,346 s each on 16 vCPUs (AMD EPYC, Intel Xeon).", "LDA single point of a slab, in VASP (61 atoms): 2,090 s on 32 vCPUs (Intel Xeon).", "LDA single point of a slab, in VASP, 19 runs (6 to 20 atoms): 195 to 3,162 s each on 16 vCPUs (AMD EPYC, Intel Xeon)."]}